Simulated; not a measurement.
{"formula": "Ba2BiFeS5", "space_group": "Pnma", "property": "dielectric response", "method": {"name": "r²SCAN+rVV10 finite displacements for the vibrations and the Born charges, by forces and Berry phases, and HSE06 perturbation theory for the electronic permittivity, at 0 K, in its magnetic order and averaged over that order's domains", "program": "dft", "known_error": "In our tests of this method on magnetic insulators in which HSE06 gave a value, most of them with a U, the electronic permittivity was typically 5% from the measured one (12 crystals, whose mean errors reached 10%), and the static one typically 7% (15, many measured at room temperature, whose mean errors reached 21%)."}, "notes": ["Perturbation theory here doesn't take r²SCAN with spin, so the electronic permittivity is HSE06's, on the same structure.", "The indices and the reflectance, at normal incidence, hold well below the gap and above the vibrations, and the polarisability is by Clausius and Mossotti's relation. A single permittivity is a mean over directions, and the single index and the reflectance follow from the mean electronic permittivity. The principal indices are listed lowest first, and the birefringence is their spread.", "Tensors have x along a and y in the plane of a and b, and a Born tensor is that of the atom at its site's listed position, with a row for each direction of the field. An element's sites are numbered in the structure's order.", "The listed frequencies are harmonic, at Γ and transverse, with each degenerate set given once. Stability away from Γ wasn't calculated.", "The values leave out spin–orbit coupling.", "The remaining notes are on the crystal's structure and ground state.", "Without a U, the gap in r²SCAN+rVV10 of a compound with moments on an open d shell can be several times too narrow.", "r²SCAN+rVV10 can choose the wrong magnetic order, or give one to a crystal that really has none."], "caution": "Some of these results are doubtful; see the notes after them.", "structure": {"cell": {"a": 12.099, "b": 8.896, "c": 8.831}, "sites": [["Ba", "8d", 0.1773, 0.0098, 0.1138], ["Bi", "4c", 0.4855, 0.25, 0.9625], ["Fe", "4c", 0.4048, 0.25, 0.3265], ["S", "4c", 0.0043, 0.25, 0.9651], ["S", "4c", 0.2243, 0.25, 0.3819], ["S", "4c", 0.2857, 0.25, 0.8695], ["S", "8d", 0.0549, 0.5466, 0.6809]], "relaxed_in": "r²SCAN+rVV10", "starting_structure": "a measured one from the Crystallography Open Database"}, "values": {"static_permittivity": 14.3, "electronic_permittivity": 6.2, "ionic_permittivity": 8.07, "refractive_index": 2.49, "principal_refractive_indices": [2.471, 2.482, 2.515], "birefringence": 0.044, "reflectance_below_the_gap": 0.182, "electronic_polarisability_Å3_per_formula_unit": 36.0, "static_permittivity_tensor": [[12.4, 0, 0], [0, 16.7, 0], [0, 0, 13.7]], "electronic_permittivity_tensor": [[6.11, 0, 0], [0, 6.16, 0], [0, 0, 6.33]], "born_charges_e": [{"site": "Ba", "mean": 2.59, "tensor": [[2.55, 0.54, 0.06], [0.18, 2.71, 0.29], [0.02, 0.34, 2.51]]}, {"site": "Bi", "mean": 4.25, "tensor": [[3.73, 0, 0.58], [0, 4.85, 0], [0.36, 0, 4.15]]}, {"site": "Fe", "mean": 1.86, "tensor": [[2.22, 0, -0.09], [0, 0.95, 0], [0.03, 0, 2.42]]}, {"site": "S1", "mean": -2.1, "tensor": [[-2.02, 0, 0.32], [0, -1.72, 0], [0.46, 0, -2.56]]}, {"site": "S2", "mean": -2.27, "tensor": [[-3.34, 0, 0.35], [0, -1.65, 0], [0.5, 0, -1.83]]}, {"site": "S3", "mean": -2.25, "tensor": [[-2.74, 0, -0.35], [0, -1.81, 0], [-0.46, 0, -2.19]]}, {"site": "S4", "mean": -2.34, "tensor": [[-1.48, -0.35, -0.32], [-0.12, -3.03, -0.05], [-0.41, -0.62, -2.5]]}], "infrared_active_frequencies_cm-1": [47, 54, 56, 68, 69, 70, 72, 81, 92, 99, 112, 114, 115, 118, 131, 134, 139, 145, 147, 163, 167, 170, 170, 177, 186, 192, 203, 203, 221, 234, 239, 283, 289, 334, 336, 336, 358, 360, 389, 390], "permittivity_that_each_adds": [0.18, 0.61, 0.01, 0.11, 0.01, 0.0, 0.01, 0.26, 0.0, 0.16, 0.32, 0.2, 1.57, 0.09, 0.41, 0.86, 0.42, 0.09, 0.0, 0.04, 0.14, 0.51, 0.06, 0.16, 0.29, 0.0, 0.05, 0.25, 0.01, 0.35, 0.0, 0.31, 0.0, 0.21, 0.06, 0.0, 0.15, 0.04, 0.04, 0.1], "other_optical_frequencies_cm-1": [42, 48, 54, 55, 55, 57, 59, 61, 62, 63, 67, 70, 72, 76, 77, 82, 85, 87, 89, 90, 94, 101, 107, 114, 118, 123, 133, 134, 137, 140, 141, 146, 146, 149, 155, 160, 166, 166, 168, 170, 172, 174, 184, 186, 190, 193, 199, 199, 207, 211, 221, 227, 227, 230, 284, 286, 335, 344, 344, 345, 346, 356, 376, 388, 388], "highest_polar_longitudinal_frequency_cm-1": 403}, "ground_state": {"method": "r²SCAN+rVV10", "program": "dft", "energy_above_hull_meV_per_atom": 0, "magnetic_order": "antiferromagnetic"}, "notes_on_the_results": {"notes": ["Of the 8.07 that the ions add to the mean permittivity, 1.57 comes from the vibration at 115 cm⁻¹ (kinetic energy 35% S, 32% Fe and 32% Ba) and 0.86 from that at 134 cm⁻¹ (39% S, 30% Fe, 17% Bi and 14% Ba). The lowest vibration that adds 0.1 or more is at 47 cm⁻¹ (66% Bi and 18% S), and adds 0.18. The polar vibrations' mean frequency, weighted by what each adds and taken over inverse squares, is 107 cm⁻¹.", "The lowest optical vibration's kinetic energy is 82% Bi, and the highest one's 62% S and 37% Fe.", "Where the gap without exact exchange is narrow or closed, as it is here, HSE06's electronic permittivity can be far off.", "The structure's symmetry forbids piezoelectricity.", "For comparison, the crystal was relaxed again and calculated wholly in PBEsol, with a U of 3.5 eV on Fe, without dispersion forces. Its volume there is 3.2% smaller. Its gap on the k-mesh is then 1.09 eV. That gives a mean electronic permittivity of 8.27 and a static one of 17.0, with the lowest vibration at 42 cm⁻¹. That relaxation, and any run in PBEsol with phonons or Berry phases, count in this record's times, but not in its values."]}, "run_times": {"this_property": ["r²SCAN+rVV10 finite-difference Γ-point phonons with their ground state (72 atoms, 16 k-points, spin-polarised): 3.6 h on 16 vCPUs (Intel Xeon).", "r²SCAN+rVV10 single point with Berry-phase polarisation, 65 runs (72 atoms, 45 k-points, spin-polarised): 2.0 to 21 min each on 16 vCPUs, summing to 7.4 h.", "HSE06 single point (72 atoms, 9 k-points, spin-polarised): 10 min on 16 vCPUs (Intel Xeon).", "HSE06 DFPT permittivity and Born charges with their ground state (72 atoms, 9 k-points, further k-points of its own for the field's response, spin-polarised): 75 min on 32 vCPUs (AMD EPYC).", "PBEsol+U single point, 2 runs (72 atoms, spin-polarised): 32 s (9 k-points) and 2.0 min (32 k-points) on 16 vCPUs (AMD EPYC).", "PBEsol+U relaxation (72 atoms, 9 k-points, spin-polarised, 8 steps): 72 s on 16 vCPUs (AMD EPYC).", "PBEsol+U single point with band energies, 3 runs (72 atoms, 32 k-points, spin-polarised): from 2.2 min (bands at 10 k-points) to 4.1 min (bands at 37 k-points) on 16 vCPUs (AMD EPYC), summing to 9.3 min.", "PBEsol+U DFPT Γ-point phonons, permittivity and Born charges with their ground state (72 atoms, 18 k-points, further k-points of its own for the field's response, spin-polarised): 5.3 h on 16 vCPUs (Intel Xeon).", "Together these used 307 vCPU-hours."]}}